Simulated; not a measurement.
{"title": "SiHCl(g) → SiHCl*, at two neighbouring atoms of a step's edge (bare Si and bare Si) on otherwise H-covered Si(001)-2×1 with unrebonded SB steps", "sort": "addition to dangling bonds", "process": "epitaxy on Si from the vapour, or its doping, pretreatment or contamination", "equation": "SiHCl(g) → SiHCl*", "surface": "H-covered Si(001)-2×1 with unrebonded SB steps: a strip of the top layer, three dimers long, that repeats every eight surface spacings. The steps cross its dimer rows, and each atom of their edges keeps a dangling bond. Each dangling bond bears H, except at the reacting site. The site is two neighbouring atoms of a step's edge (Si and Si), which are bare. What it costs to uncover a site isn't counted. In the equation, * marks a group on the surface.", "molecules": ["chlorosilylene"], "series": [{"series": "addition to dangling bonds, as the face changes (reaction: SiHCl(g) → SiHCl*; crystal: Si; cover of the other sites: H)", "what_changes": "the face", "here": "(001)-2×1 with unrebonded SB steps, at two neighbouring atoms of a step's edge (bare Si and bare Si)"}, {"series": "addition to dangling bonds, as the reaction changes (crystal: Si; face: (001)-2×1 with unrebonded SB steps; cover of the other sites: H; at two neighbouring atoms of a step's edge (bare Si and bare Si))", "what_changes": "the reaction", "here": "SiHCl(g) → SiHCl*"}], "method": {"slab": "The slab has 7 atomic layers, and was built at the bulk's r²SCAN+rVV10 lattice constants. Its lowest two layers are held, as is the underside's ending of H. The top's reconstruction and cover were chosen, and weren't tested against others. For this record DFT relaxed all but the 128 held atoms of the slab's 302 (Si₂₀₄H₉₈), in a periodic cell of 15.37 by 30.75 Å at 90° (4.73 nm²) that is 25 Å high.", "dft": "Plane-wave PAW DFT in our DFT code, with a cutoff of 510 eV (around which the plane waves fade out), the single k-point (0.25, 0.25), Gaussian smearing of 0.02 eV and a dipole correction. Each gas is one molecule in a box, at the same cutoff. Structures were converged on r²SCAN+rVV10's own forces, to 0.03 eV/Å unless a doubt says otherwise, by our optimiser, in which a learned potential only chooses the next point. Each energy is then a single point with a search for lower electronic states, magnetic ones included. The values in HSE06-D3(BJ), rev-vdW-DF2 and RPBE are such single points on r²SCAN+rVV10's structures, and not those methods' own minima or saddles. RPBE has no dispersion term, so can put a state that dispersion binds, as it does a large adsorbed molecule, far too high.", "search": "Paths were searched with the potential PET-MAD (PET-MAD-S 1.6, learned from r²SCAN without spin), with D3(BJ) added. From 1 choice of reacting atoms it relaxed 326 poses with the bonds half made, tried to climb from 9 of them to saddles, and drove the bonds from 30 other starts, and found 30 paths, repeats included. DFT puts this surface lowest with parallel spins on its two bare atoms, but the potential knows no spin and searched on the closed shell's structure, so a radical's route could have been missed. One of the lowest paths was then tried in DFT. A lower path, or another reaction altogether, may exist. Any barrier between the gas and the path's start wasn't searched for in DFT.", "zero_point_terms": "They are harmonic, from the vibrations of 12 atoms at and around the reacting bonds, with all the others held. Each is for r²SCAN+rVV10's own states, and needn't suit a method whose value is between others.", "warnings": "The optimiser's points go through the program's interface for dynamics, which can warn of a trajectory's energy whenever the search jumps to an unrelated structure. A real change of electronic state at a given structure shows against its single point, and is then listed as a doubt."}, "known_errors": ["This sort of step missed our check against measurements. Against the measured activation energy of acetylene's sticking on Si(001), with zero-point terms added and the lowest of our mechanisms, r²SCAN+rVV10 was 0.50 eV too low (311% of its size). On the same structures the error was 0.48 eV (302%) in HSE06-D3(BJ), 0.41 eV (255%) in rev-vdW-DF2, 0.01 eV (6%) in RPBE. An apparent activation energy of sticking is only a rough measure of the saddle's energy from the gas.", "In 94 random steps of this kind, a second search with two to four times the tries found a path more than 0.1 eV lower, or one with no barrier, in 6, where barriers averaged 1.0 eV. Six slower ones hadn't ended, and neither search can find a mechanism that wasn't among its routes.", "On our structures, mostly of non-metals, VASP's single points repeated 133 of r²SCAN+rVV10's barriers to 0.008 eV on average (1% of their mean size), and 159 reaction energies to 0.012 eV (1%). A finer k-mesh moved such values by under 0.01 eV on average (under 1%), and by 0.17 eV at most.", "Energies are electronic ones, extrapolated to no smearing, with no zero-point, thermal or entropy terms and no spin–orbit coupling. They hold for this slab and coverage, and the slab's size wasn't varied for this case."], "doubts": ["Some of these results are doubtful; see the notes after them."], "reacting_bonds": {"site_and_mechanism": "the Si atom bridges the two sites", "bonds_to_form": ["Si303–Si27", "Si303–Si28"]}, "outcome": "No barrier was found along this path. DFT followed it downhill to the reacted state. It starts 0.26 eV below the reactants apart, with the gas's nearest atom 3.0 Å from one of the surface's.", "values": [{"quantity": "barrier from the path's start to its end", "definition": "No saddle was found, in r²SCAN+rVV10. The other methods didn't test that.", "eV": {"r²SCAN+rVV10": 0.0}}, {"quantity": "reaction energy", "definition": "The energy of the path's end less that of the reactants apart. It's negative where the step releases energy. The product is the minimum in which this path ends, and may not be the lowest.", "eV": {"r²SCAN+rVV10": -3.62, "HSE06-D3(BJ)": -3.75, "rev-vdW-DF2": -3.41, "RPBE": -2.8}, "agreement": "The slab's 3 methods with dispersion agree on the sign, and span 0.34 eV, or 9% of r²SCAN+rVV10's value. RPBE, without dispersion, has the same sign as r²SCAN+rVV10.", "zero_point_term_to_add_eV": {"r²SCAN+rVV10": 0.11}}], "notes": ["The first search's path had its top at -2.14 eV from the reactants apart in r²SCAN+rVV10, and a saddle at which none of the step's bonds was clearly changing. So the search was repeated from another seed. This record gives the second path. The first's last energy is -3.62 eV."], "states": {"about": "All of these are r²SCAN+rVV10's, unless a key names another method. An atom's number is its place in the cell, and a bonded neighbour is any atom within about 1.3 times the sum of the covalent radii, which at a saddle can be a mere contact. Energies count from the surface before the step, with any arriving gas far away. Stiff vibrations are the harmonic ones above 1300 cm⁻¹, of the atoms around the reacting bonds alone. Bader's charges are left out where their basins were doubtful, and on a slab with covalent bonds between like atoms, where their signs can mislead. Löwdin's are on another scale, and are too positive by the electrons that their orbitals miss, as their mean shows. Atoms' moments are Hirshfeld's. A slab's gap and edges are those of the whole thin slab at its k-points, surface states and underside included, so they aren't the material's own. Those points omit Γ, so they can overstate even the slab's gap, and serve only to compare states. Where a molecule has no bound empty level, its LUMO is a state of its box. The dipole is the whole cell's, and is positive where its positive end is on top.", "in_order": [{"state": "the surface before the step", "is": "a minimum", "stiff_vibrations_per_cm": [2158, 2165], "bonded_neighbours_Å": {"Si27": "Si59 2.32, Si3 2.34, Si58 2.35", "Si28": "Si59 2.32, Si4 2.34, Si60 2.35"}, "loewdin_charges_e": {"Si27": 0.01, "Si28": 0.01, "mean of all atoms": 0.04}, "moments_muB": {"cell": -2.0, "Si27": -0.59, "Si28": -0.59}, "gap_eV": {"r²SCAN+rVV10": 1.11, "HSE06-D3(BJ)": 1.45}, "band_edges_from_the_vacuum_eV": {"r²SCAN+rVV10": {"highest_filled": -5.06, "lowest_empty": -3.95}, "HSE06-D3(BJ)": {"highest_filled": -5.25, "lowest_empty": -3.8}}, "dipole_e_Å": 0.43}, {"state": "the arriving gas", "is": "a molecule of SiHCl", "stiff_vibrations_per_cm": [2000], "bonded_neighbours_Å": {"Si303": "H305 1.53, Cl304 2.08"}, "loewdin_charges_e": {"Si303": 0.46, "mean of all atoms": 0.06}, "homo_lumo_gap_eV": {"r²SCAN+rVV10": 2.43, "HSE06-D3(BJ)": 3.25}}, {"state": "the path's start", "is": "no minimum, but the point from which DFT's free relaxation began, as the potential's search placed it", "energy_eV": -0.26, "lengths_Å": {"Si303–Si27": 4.48, "Si303–Si28": 4.29}}, {"state": "the path's end", "is": "a minimum", "energy_eV": -3.62, "lengths_Å": {"Si303–Si27": 2.4, "Si303–Si28": 2.4}, "stiff_vibrations_per_cm": [2164, 2170, 2242], "bonded_neighbours_Å": {"Si27": "Si59 2.33, Si3 2.34, Si303 2.40, Si58 2.42", "Si28": "Si59 2.33, Si4 2.34, Si303 2.40, Si60 2.42", "Si303": "H305 1.48, Cl304 2.07, Si28 2.40, Si27 2.40"}, "loewdin_charges_e": {"Si27": -0.03, "Si28": -0.03, "Si303": 0.53, "mean of all atoms": 0.04}, "gap_eV": {"r²SCAN+rVV10": 1.95, "HSE06-D3(BJ)": 2.42}, "dipole_e_Å": 0.26}]}, "structures": {"about": "Positions in Å of the reacting groups and the atoms that hold them, with the vacuum along +z. The slab is periodic in its plane, so two bonded atoms may be printed a cell apart. The minima and saddles are r²SCAN+rVV10's.", "the path's start": "Si3 8.41 15.39 15.03; Si4 10.81 15.39 15.03; Si27 7.76 13.53 13.76; Si28 11.45 13.53 13.76; Si58 5.76 13.47 12.51; Si59 9.61 13.37 12.36; Si60 13.45 13.47 12.51; Si303 9.83 12.22 17.51; Cl304 11.25 11.32 18.74; H305 9.00 10.96 17.29", "the path's end": "Si3 8.41 15.47 14.98; Si4 10.81 15.47 14.98; Si27 7.92 13.51 13.80; Si28 11.30 13.51 13.80; Si58 5.82 13.41 12.59; Si59 9.61 13.53 12.20; Si60 13.40 13.41 12.59; Si303 9.61 12.23 14.94; Cl304 9.61 12.39 17.00; H305 9.61 10.79 14.65"}, "notes_on_the_results": {"doubts": ["The total spin changes between the path's start and the path's end. The crossing between the spin states wasn't calculated, and may lie higher or slow the step."]}, "run_times": ["relaxations with the learned potential PET-MAD and D3(BJ) (302 atoms): 51 s on 8 vCPUs (AMD EPYC).", "r²SCAN+rVV10 relaxation in our DFT code, with the learned potential PET-MAD choosing the steps, 4 runs (302 to 305 atoms): 612 to 1,153 s each on 16 vCPUs (AMD EPYC).", "a run of our DFT code that needed more memory, 23 runs (302 to 305 atoms): 193 to 1,123 s each on 16 vCPUs (AMD EPYC, Intel Xeon, Intel Xeon Platinum 8375C).", "r²SCAN+rVV10 single point in our DFT code, with a search for lower electronic states, 11 runs (302 to 305 atoms): 281 to 1,375 s each on 32 vCPUs (AMD EPYC, AMD EPYC 9755, Intel Xeon).", "r²SCAN+rVV10 single point in our DFT code, with a search for lower electronic states (302 atoms): 1,069 s on 16 vCPUs (AMD EPYC).", "search for the step's paths with the learned potential PET-MAD and D3(BJ), 2 runs (305 atoms): 774 to 7,771 s each on 16 vCPUs (AMD EPYC).", "r²SCAN+rVV10 relaxation in our DFT code, with the learned potential PET-MAD choosing the steps, 3 runs (302 to 305 atoms): 663 to 1,807 s each on 32 vCPUs (AMD EPYC, Intel Xeon).", "r²SCAN+rVV10 relaxation of a molecule in our DFT code, with the learned potential PET-MAD choosing the steps (3 atoms): 22 s on 8 vCPUs (Intel Xeon).", "r²SCAN+rVV10 single point of a molecule in our DFT code, with a search for lower electronic states (3 atoms): 26 s on 8 vCPUs (AMD EPYC).", "r²SCAN+rVV10 search for saddles and their ends in our DFT code, with the learned potential PET-MAD choosing the steps, 2 runs (305 atoms): 11,136 to 13,622 s each on 32 vCPUs (AMD EPYC, Intel Xeon).", "rev-vdW-DF2 single point of a molecule in our DFT code, with a search for lower electronic states (3 atoms): 26 s on 8 vCPUs (AMD EPYC).", "RPBE single point of a molecule in our DFT code, with a search for lower electronic states (3 atoms): 14 s on 8 vCPUs (AMD EPYC).", "HSE06-D3(BJ) single point of a molecule in our DFT code, with a search for lower electronic states (3 atoms): 21 s on 8 vCPUs (AMD EPYC).", "rev-vdW-DF2 single point in our DFT code, with a search for lower electronic states, 2 runs (302 to 305 atoms): 405 to 524 s each on 32 vCPUs (AMD EPYC, Intel Xeon).", "RPBE single point in our DFT code, with a search for lower electronic states, 2 runs (302 to 305 atoms): 378 to 738 s each on 16 vCPUs (AMD EPYC, Intel Xeon).", "HSE06-D3(BJ) single point in our DFT code, with a search for lower electronic states (302 atoms): 44 s on one H200.", "rev-vdW-DF2 single points on 3 structures in our DFT code, with a search for lower electronic states (305 atoms): 919 s on 32 vCPUs (AMD EPYC).", "RPBE single points on 3 structures in our DFT code, with a search for lower electronic states (305 atoms): 1,830 s on 16 vCPUs (AMD EPYC).", "HSE06-D3(BJ) single points on 3 structures in our DFT code, with a search for lower electronic states (305 atoms): 147 s on one H200.", "r²SCAN+rVV10 force constants by finite differences in our DFT code, 2 runs (305 atoms): 2,575 to 2,944 s each on 16 vCPUs (AMD EPYC).", "r²SCAN+rVV10 force constants by finite differences in our DFT code (3 atoms): 46 s on 8 vCPUs (AMD EPYC).", "r²SCAN+rVV10 force constants by finite differences in our DFT code, 3 runs (302 to 305 atoms): 2,759 to 4,055 s each on 32 vCPUs (AMD EPYC).", "HSE06-D3(BJ) single point in our DFT code, with a search for lower electronic states (305 atoms): 2,832 s on 32 vCPUs (AMD EPYC 9755)."]}